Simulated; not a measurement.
{"formula": "LaAgSi", "space_group": "Immm", "property": "Bader charges", "method": {"name": "r²SCAN, with Bader's analysis of the density", "program": "our DFT code", "known_error": "In our tests on over 100 crystals, our DFT code's and VASP's mean charges of an element differed by 0.01 e in the median, and by about 0.3 e at most, in perchlorates, where our DFT code's match a calculation with all the electrons."}, "notes": ["A Bader charge is not an oxidation state: in a salt it's usually smaller, and in an alloy it also counts how the atoms share the space.", "Our own script averages the atoms' charges, and gives any maximum of the density on a bond between two like atoms of a non-metal or metalloid to those atoms.", "Electrons between the atoms, as in an electride, count as an atom's unless the density has a maximum there."], "caution": "The crystal's structure or ground state is in some doubt; see the notes after the results.", "values": {"mean_charges_e": {"La": 1.57, "Ag": -0.73, "Si": -0.84}, "mean_basin_volumes_Å3": {"La": 22.9, "Ag": 23.7, "Si": 24.3}}, "structure": {"cell": {"a": 4.416, "b": 7.738, "c": 8.3}, "sites": [["La", "4i", 0, 0, 0.2557], ["Ag", "4g", 0, 0.3211, 0], ["Si", "4h", 0, 0.3456, 0.5]], "relaxed_in": "r²SCAN", "starting_structure": "a calculated one from the Alexandria database"}, "ground_state": {"method": "r²SCAN", "program": "our DFT code", "energy_above_hull_meV_per_atom": 24, "magnetic_order": "none"}, "notes_on_the_results": {"notes": ["The remaining notes are on the crystal's structure and ground state.", "The crystal lies 24 meV per atom above another structure of this formula, one built by analogy with a form of NdAgSi, in space group P6_3/mmc."]}, "run_times": {"this_property": ["Our DFT code, r²SCAN single point with Bader charges (6 atoms, 720 k-points): 18 s on 4 vCPUs (AMD EPYC)."]}}